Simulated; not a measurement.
{"series": "A film of polar (Pca2₁) ZrO₂, at the polar bulk's lattice, between Pt(111) electrodes", "what_changes": "the film's orientation", "about": "These values are gathered from the members' own records, and the series may have further members that aren't given here. A pair of members is compared in the methods that have both. The methods disagree on it if two put it in opposite orders, each by more than any stated margin, and it's otherwise too close to tell if one is within that margin. Signs are counted likewise. A percentage is null where the mean size is within the margin. Agreement between methods doesn't show that they're right.", "quantities": [{"quantity": "the electron barrier at the top electrode, with the polarisation pointing towards it, with HSE06's band edges, in eV", "methods_and_checks": ["Each is a shorted, periodic stack at 0 K, relaxed in r²SCAN+rVV10 in VASP from one domain, with interfaces that the learned potential PET-MAD proposed. The other methods are single points on that structure. The electrodes are strained onto the film, by amounts and in cells that can differ between members. An alloy is one ordered arrangement. A stack with an electrode of pure Fe, Co or Ni has collinear spin, and any other has no spin, even if it's magnetic. A barrier is the distance from the Fermi level to the film's band edge, extrapolated to its outermost cations along the straight line of the electrostatic potential at its middle's atoms, whose slope is the field. In a polar (001) fluorite that line is fitted with a tail from each face, which falls to 31% a plane, so its field is the one that the middle would have without the faces' distortions. The values with HSE06's edges are r²SCAN+rVV10's, moved by HSE06's shift of the edge in the film's bulk, so for one bulk their changes are r²SCAN+rVV10's own. These ideal interfaces miss our marks against measured ones, which are rough, oxidised and full of defects. Our 52 barriers with HSE06's edges are a mean of 0.6 eV (28%) off, counting three that we couldn't calculate as wholly wrong, and their changes between electrodes 0.47 eV (94%), with 71% of signs right. In GaN the Fermi level always came out too near the valence band, by up to 1.2 eV. In our own tests, HSE06 in the whole stack differed from its edges alone by a mean of 0.15 eV, and by up to 0.7 (25%). An electrode twice as thick moved two stacks' barriers by up to 0.07 eV (3%), and Quantum ESPRESSO matched VASP's PBEsol barriers to a mean of 0.01 eV (under 1%). Faces of nearly the same energy can have very different barriers, and the search can miss a lower one. Between HfO₂, Hf₀.₅Zr₀.₅O₂ and ZrO₂ on one electrode, beyond the usual shift between those films, 30% of the barriers differed by over 0.25 eV (14% of their mean), and the worst by 2.5 eV, which can reverse the change on switching. So such a difference may come from the face that was found, and not from the film or electrode."], "members": [{"member": "(001), 8 cation planes thick", "note": "Its cell has 27 Å², with an electrode strained by up to 5%. It has doubts on a distorted electrode.", "HSE06's edges on r²SCAN+rVV10's line-up": 3.32}, {"member": "(111), 6 cation planes thick", "note": "Its cell has 46 Å², with an electrode strained by up to 3%.", "HSE06's edges on r²SCAN+rVV10's line-up": 2.59}]}, {"quantity": "the electron barrier at the top electrode, with the polarisation pointing towards it, in eV", "methods_and_checks": ["Each is a shorted, periodic stack at 0 K, relaxed in r²SCAN+rVV10 in VASP from one domain, with interfaces that the learned potential PET-MAD proposed. The other methods are single points on that structure. The electrodes are strained onto the film, by amounts and in cells that can differ between members. An alloy is one ordered arrangement. A stack with an electrode of pure Fe, Co or Ni has collinear spin, and any other has no spin, even if it's magnetic. A barrier is the distance from the Fermi level to the film's band edge, extrapolated to its outermost cations along the straight line of the electrostatic potential at its middle's atoms, whose slope is the field. In a polar (001) fluorite that line is fitted with a tail from each face, which falls to 31% a plane, so its field is the one that the middle would have without the faces' distortions. These ideal interfaces miss our marks against measured ones, which are rough, oxidised and full of defects. Our 52 barriers with HSE06's edges are a mean of 0.6 eV (28%) off, counting three that we couldn't calculate as wholly wrong, and their changes between electrodes 0.47 eV (94%), with 71% of signs right. In GaN the Fermi level always came out too near the valence band, by up to 1.2 eV. In our own tests, HSE06 in the whole stack differed from its edges alone by a mean of 0.15 eV, and by up to 0.7 (25%). An electrode twice as thick moved two stacks' barriers by up to 0.07 eV (3%), and Quantum ESPRESSO matched VASP's PBEsol barriers to a mean of 0.01 eV (under 1%). Faces of nearly the same energy can have very different barriers, and the search can miss a lower one. Between HfO₂, Hf₀.₅Zr₀.₅O₂ and ZrO₂ on one electrode, beyond the usual shift between those films, 30% of the barriers differed by over 0.25 eV (14% of their mean), and the worst by 2.5 eV, which can reverse the change on switching. So such a difference may come from the face that was found, and not from the film or electrode."], "members": [{"member": "(001), 8 cation planes thick", "note": "Its cell has 27 Å², with an electrode strained by up to 5%. It has doubts on a distorted electrode.", "r²SCAN+rVV10": 2.91, "PBEsol": 2.58, "LDA": 2.53, "RPBE": 2.62, "TASK": 3.36}, {"member": "(111), 6 cation planes thick", "note": "Its cell has 46 Å², with an electrode strained by up to 3%.", "r²SCAN+rVV10": 2.18, "PBEsol": 1.9, "LDA": 1.85, "RPBE": 1.95, "TASK": 2.6}], "agreement": {"margin": 0.05, "all methods": {"on_each_member's_sign": {"agree": 2, "disagree": 0}, "on_each_pair's_order": {"agree": 1, "disagree": 0}}, "PBEsol against r²SCAN+rVV10": {"on_each_member's_sign": {"agree": 2, "disagree": 0}, "on_each_pair's_order": {"agree": 1, "disagree": 0}, "mean_difference": -0.305, "mean_absolute_difference_as_percent_of_the_mean_size": 12.0, "mean_absolute_difference_in_changes_between_members_as_percent_of_their_mean_size": 6.8}, "LDA against r²SCAN+rVV10": {"on_each_member's_sign": {"agree": 2, "disagree": 0}, "on_each_pair's_order": {"agree": 1, "disagree": 0}, "mean_difference": -0.355, "mean_absolute_difference_as_percent_of_the_mean_size": 13.9, "mean_absolute_difference_in_changes_between_members_as_percent_of_their_mean_size": 6.8}, "RPBE against r²SCAN+rVV10": {"on_each_member's_sign": {"agree": 2, "disagree": 0}, "on_each_pair's_order": {"agree": 1, "disagree": 0}, "mean_difference": -0.26, "mean_absolute_difference_as_percent_of_the_mean_size": 10.2, "mean_absolute_difference_in_changes_between_members_as_percent_of_their_mean_size": 8.2}, "TASK against r²SCAN+rVV10": {"on_each_member's_sign": {"agree": 2, "disagree": 0}, "on_each_pair's_order": {"agree": 1, "disagree": 0}, "mean_difference": 0.435, "mean_absolute_difference_as_percent_of_the_mean_size": 17.1, "mean_absolute_difference_in_changes_between_members_as_percent_of_their_mean_size": 4.1}}}, {"quantity": "the electron barrier at the top electrode, with the polarisation pointing away from it, with HSE06's band edges, in eV", "methods_and_checks": ["Each is a shorted, periodic stack at 0 K, relaxed in r²SCAN+rVV10 in VASP from one domain, with interfaces that the learned potential PET-MAD proposed. The other methods are single points on that structure. The electrodes are strained onto the film, by amounts and in cells that can differ between members. An alloy is one ordered arrangement. A stack with an electrode of pure Fe, Co or Ni has collinear spin, and any other has no spin, even if it's magnetic. A barrier is the distance from the Fermi level to the film's band edge, extrapolated to its outermost cations along the straight line of the electrostatic potential at its middle's atoms, whose slope is the field. In a polar (001) fluorite that line is fitted with a tail from each face, which falls to 31% a plane, so its field is the one that the middle would have without the faces' distortions. The values with HSE06's edges are r²SCAN+rVV10's, moved by HSE06's shift of the edge in the film's bulk, so for one bulk their changes are r²SCAN+rVV10's own. These ideal interfaces miss our marks against measured ones, which are rough, oxidised and full of defects. Our 52 barriers with HSE06's edges are a mean of 0.6 eV (28%) off, counting three that we couldn't calculate as wholly wrong, and their changes between electrodes 0.47 eV (94%), with 71% of signs right. In GaN the Fermi level always came out too near the valence band, by up to 1.2 eV. In our own tests, HSE06 in the whole stack differed from its edges alone by a mean of 0.15 eV, and by up to 0.7 (25%). An electrode twice as thick moved two stacks' barriers by up to 0.07 eV (3%), and Quantum ESPRESSO matched VASP's PBEsol barriers to a mean of 0.01 eV (under 1%). Faces of nearly the same energy can have very different barriers, and the search can miss a lower one. Between HfO₂, Hf₀.₅Zr₀.₅O₂ and ZrO₂ on one electrode, beyond the usual shift between those films, 30% of the barriers differed by over 0.25 eV (14% of their mean), and the worst by 2.5 eV, which can reverse the change on switching. So such a difference may come from the face that was found, and not from the film or electrode."], "members": [{"member": "(001), 8 cation planes thick", "note": "Its cell has 27 Å², with an electrode strained by up to 5%. It has doubts on a distorted electrode.", "HSE06's edges on r²SCAN+rVV10's line-up": 2.91}, {"member": "(111), 6 cation planes thick", "note": "Its cell has 46 Å², with an electrode strained by up to 3%.", "HSE06's edges on r²SCAN+rVV10's line-up": 2.68}]}, {"quantity": "the electron barrier at the top electrode, with the polarisation pointing away from it, in eV", "methods_and_checks": ["Each is a shorted, periodic stack at 0 K, relaxed in r²SCAN+rVV10 in VASP from one domain, with interfaces that the learned potential PET-MAD proposed. The other methods are single points on that structure. The electrodes are strained onto the film, by amounts and in cells that can differ between members. An alloy is one ordered arrangement. A stack with an electrode of pure Fe, Co or Ni has collinear spin, and any other has no spin, even if it's magnetic. A barrier is the distance from the Fermi level to the film's band edge, extrapolated to its outermost cations along the straight line of the electrostatic potential at its middle's atoms, whose slope is the field. In a polar (001) fluorite that line is fitted with a tail from each face, which falls to 31% a plane, so its field is the one that the middle would have without the faces' distortions. These ideal interfaces miss our marks against measured ones, which are rough, oxidised and full of defects. Our 52 barriers with HSE06's edges are a mean of 0.6 eV (28%) off, counting three that we couldn't calculate as wholly wrong, and their changes between electrodes 0.47 eV (94%), with 71% of signs right. In GaN the Fermi level always came out too near the valence band, by up to 1.2 eV. In our own tests, HSE06 in the whole stack differed from its edges alone by a mean of 0.15 eV, and by up to 0.7 (25%). An electrode twice as thick moved two stacks' barriers by up to 0.07 eV (3%), and Quantum ESPRESSO matched VASP's PBEsol barriers to a mean of 0.01 eV (under 1%). Faces of nearly the same energy can have very different barriers, and the search can miss a lower one. Between HfO₂, Hf₀.₅Zr₀.₅O₂ and ZrO₂ on one electrode, beyond the usual shift between those films, 30% of the barriers differed by over 0.25 eV (14% of their mean), and the worst by 2.5 eV, which can reverse the change on switching. So such a difference may come from the face that was found, and not from the film or electrode."], "members": [{"member": "(001), 8 cation planes thick", "note": "Its cell has 27 Å², with an electrode strained by up to 5%. It has doubts on a distorted electrode.", "r²SCAN+rVV10": 2.5, "PBEsol": 2.17, "LDA": 2.13, "RPBE": 2.21, "TASK": 2.93}, {"member": "(111), 6 cation planes thick", "note": "Its cell has 46 Å², with an electrode strained by up to 3%.", "r²SCAN+rVV10": 2.27, "PBEsol": 1.98, "LDA": 1.94, "RPBE": 2.02, "TASK": 2.7}], "agreement": {"margin": 0.05, "all methods": {"on_each_member's_sign": {"agree": 2, "disagree": 0}, "on_each_pair's_order": {"agree": 1, "disagree": 0}}, "PBEsol against r²SCAN+rVV10": {"on_each_member's_sign": {"agree": 2, "disagree": 0}, "on_each_pair's_order": {"agree": 1, "disagree": 0}, "mean_difference": -0.31, "mean_absolute_difference_as_percent_of_the_mean_size": 13.0, "mean_absolute_difference_in_changes_between_members_as_percent_of_their_mean_size": 17.4}, "LDA against r²SCAN+rVV10": {"on_each_member's_sign": {"agree": 2, "disagree": 0}, "on_each_pair's_order": {"agree": 1, "disagree": 0}, "mean_difference": -0.35, "mean_absolute_difference_as_percent_of_the_mean_size": 14.7, "mean_absolute_difference_in_changes_between_members_as_percent_of_their_mean_size": 17.4}, "RPBE against r²SCAN+rVV10": {"on_each_member's_sign": {"agree": 2, "disagree": 0}, "on_each_pair's_order": {"agree": 1, "disagree": 0}, "mean_difference": -0.27, "mean_absolute_difference_as_percent_of_the_mean_size": 11.3, "mean_absolute_difference_in_changes_between_members_as_percent_of_their_mean_size": 17.4}, "TASK against r²SCAN+rVV10": {"on_each_member's_sign": {"agree": 2, "disagree": 0}, "on_each_pair's_order": {"agree": 1, "disagree": 0}, "mean_difference": 0.43, "mean_absolute_difference_as_percent_of_the_mean_size": 18.0, "mean_absolute_difference_in_changes_between_members_as_percent_of_their_mean_size": 0.0}}}, {"quantity": "the upward polarisation in the film's middle, as a share of the bulk's at the same strain, after relaxing from the upward state", "methods_and_checks": ["Each is a shorted, periodic stack at 0 K, relaxed in r²SCAN+rVV10 in VASP from one domain, with interfaces that the learned potential PET-MAD proposed. The other methods are single points on that structure. The electrodes are strained onto the film, by amounts and in cells that can differ between members. An alloy is one ordered arrangement. A stack with an electrode of pure Fe, Co or Ni has collinear spin, and any other has no spin, even if it's magnetic. The barriers' changes on switching also miss our mark. Eight are a mean of 0.7 eV (130%) from measured ones, which is worse than guessing no change. SrRuO₃'s screening length on BaTiO₃ is 2.1 and 3.4 times two measured ones. An electrode twice as thick moved two stacks' changes by 0.05 eV (14 and 10%). Faces of nearly the same energy can have very different barriers, and the search can miss a lower one. Between HfO₂, Hf₀.₅Zr₀.₅O₂ and ZrO₂ on one electrode, beyond the usual shift between those films, 30% of the barriers differed by over 0.25 eV (14% of their mean), and the worst by 2.5 eV, which can reverse the change on switching. So such a difference may come from the face that was found, and not from the film or electrode."], "members": [{"member": "(001), 8 cation planes thick", "note": "Its cell has 27 Å², with an electrode strained by up to 5%. It has doubts on a distorted electrode.", "r²SCAN+rVV10": 1.08}, {"member": "(111), 6 cation planes thick", "note": "Its cell has 46 Å², with an electrode strained by up to 3%.", "r²SCAN+rVV10": 0.97}]}, {"quantity": "the top electrode's electron barrier with the polarisation pointing away from it, less that with it pointing towards it, in eV", "methods_and_checks": ["Each is a shorted, periodic stack at 0 K, relaxed in r²SCAN+rVV10 in VASP from one domain, with interfaces that the learned potential PET-MAD proposed. The other methods are single points on that structure. The electrodes are strained onto the film, by amounts and in cells that can differ between members. An alloy is one ordered arrangement. A stack with an electrode of pure Fe, Co or Ni has collinear spin, and any other has no spin, even if it's magnetic. A barrier is the distance from the Fermi level to the film's band edge, extrapolated to its outermost cations along the straight line of the electrostatic potential at its middle's atoms, whose slope is the field. In a polar (001) fluorite that line is fitted with a tail from each face, which falls to 31% a plane, so its field is the one that the middle would have without the faces' distortions. A cubic electrode on a perovskite starts from one registry in both polarities, and otherwise each polarity has its own lowest interfaces. A change in their bonding can outweigh the imperfect screening, and reverse the sign. The barriers' changes on switching also miss our mark. Eight are a mean of 0.7 eV (130%) from measured ones, which is worse than guessing no change. SrRuO₃'s screening length on BaTiO₃ is 2.1 and 3.4 times two measured ones. An electrode twice as thick moved two stacks' changes by 0.05 eV (14 and 10%). Faces of nearly the same energy can have very different barriers, and the search can miss a lower one. Between HfO₂, Hf₀.₅Zr₀.₅O₂ and ZrO₂ on one electrode, beyond the usual shift between those films, 30% of the barriers differed by over 0.25 eV (14% of their mean), and the worst by 2.5 eV, which can reverse the change on switching. So such a difference may come from the face that was found, and not from the film or electrode."], "members": [{"member": "(001), 8 cation planes thick", "note": "Its cell has 27 Å², with an electrode strained by up to 5%. It has doubts on a distorted electrode.", "r²SCAN+rVV10": -0.41, "PBEsol": -0.41, "LDA": -0.4, "RPBE": -0.41, "TASK": -0.43}, {"member": "(111), 6 cation planes thick", "note": "Its cell has 46 Å², with an electrode strained by up to 3%.", "r²SCAN+rVV10": 0.09, "PBEsol": 0.08, "LDA": 0.08, "RPBE": 0.07, "TASK": 0.1}], "agreement": {"margin": 0.05, "all methods": {"on_each_member's_sign": {"agree": 2, "disagree": 0}, "on_each_pair's_order": {"agree": 1, "disagree": 0}}, "PBEsol against r²SCAN+rVV10": {"on_each_member's_sign": {"agree": 2, "disagree": 0}, "on_each_pair's_order": {"agree": 1, "disagree": 0}, "mean_difference": -0.005, "mean_absolute_difference_as_percent_of_the_mean_size": 2.0, "mean_absolute_difference_in_changes_between_members_as_percent_of_their_mean_size": 2.0}, "LDA against r²SCAN+rVV10": {"on_each_member's_sign": {"agree": 2, "disagree": 0}, "on_each_pair's_order": {"agree": 1, "disagree": 0}, "mean_difference": 0.0, "mean_absolute_difference_as_percent_of_the_mean_size": 4.0, "mean_absolute_difference_in_changes_between_members_as_percent_of_their_mean_size": 4.0}, "RPBE against r²SCAN+rVV10": {"on_each_member's_sign": {"agree": 2, "disagree": 0}, "on_each_pair's_order": {"agree": 1, "disagree": 0}, "mean_difference": -0.01, "mean_absolute_difference_as_percent_of_the_mean_size": 4.0, "mean_absolute_difference_in_changes_between_members_as_percent_of_their_mean_size": 4.0}, "TASK against r²SCAN+rVV10": {"on_each_member's_sign": {"agree": 2, "disagree": 0}, "on_each_pair's_order": {"agree": 1, "disagree": 0}, "mean_difference": -0.005, "mean_absolute_difference_as_percent_of_the_mean_size": 6.0, "mean_absolute_difference_in_changes_between_members_as_percent_of_their_mean_size": 6.0}}}, {"quantity": "the top electrode's effective screening length, in Å", "methods_and_checks": ["Each is a shorted, periodic stack at 0 K, relaxed in r²SCAN+rVV10 in VASP from one domain, with interfaces that the learned potential PET-MAD proposed. The other methods are single points on that structure. The electrodes are strained onto the film, by amounts and in cells that can differ between members. An alloy is one ordered arrangement. A stack with an electrode of pure Fe, Co or Ni has collinear spin, and any other has no spin, even if it's magnetic. A barrier is the distance from the Fermi level to the film's band edge, extrapolated to its outermost cations along the straight line of the electrostatic potential at its middle's atoms, whose slope is the field. In a polar (001) fluorite that line is fitted with a tail from each face, which falls to 31% a plane, so its field is the one that the middle would have without the faces' distortions. The effective screening length is ε₀ times the barrier's change on switching, over the displacement field's. A cubic electrode on a perovskite starts from one registry in both polarities, and otherwise each polarity has its own lowest interfaces. A change in their bonding can outweigh the imperfect screening, and reverse the sign. The barriers' changes on switching also miss our mark. Eight are a mean of 0.7 eV (130%) from measured ones, which is worse than guessing no change. SrRuO₃'s screening length on BaTiO₃ is 2.1 and 3.4 times two measured ones. An electrode twice as thick moved two stacks' changes by 0.05 eV (14 and 10%). Faces of nearly the same energy can have very different barriers, and the search can miss a lower one. Between HfO₂, Hf₀.₅Zr₀.₅O₂ and ZrO₂ on one electrode, beyond the usual shift between those films, 30% of the barriers differed by over 0.25 eV (14% of their mean), and the worst by 2.5 eV, which can reverse the change on switching. So such a difference may come from the face that was found, and not from the film or electrode."], "members": [{"member": "(001), 8 cation planes thick", "note": "Its cell has 27 Å², with an electrode strained by up to 5%. It has doubts on a distorted electrode.", "r²SCAN+rVV10": -0.03}, {"member": "(111), 6 cation planes thick", "note": "Its cell has 46 Å², with an electrode strained by up to 3%.", "r²SCAN+rVV10": 0.012}]}, {"quantity": "the field along the polarisation, in MV/cm", "methods_and_checks": ["Each is a shorted, periodic stack at 0 K, relaxed in r²SCAN+rVV10 in VASP from one domain, with interfaces that the learned potential PET-MAD proposed. The other methods are single points on that structure. The electrodes are strained onto the film, by amounts and in cells that can differ between members. An alloy is one ordered arrangement. A stack with an electrode of pure Fe, Co or Ni has collinear spin, and any other has no spin, even if it's magnetic. A barrier is the distance from the Fermi level to the film's band edge, extrapolated to its outermost cations along the straight line of the electrostatic potential at its middle's atoms, whose slope is the field. In a polar (001) fluorite that line is fitted with a tail from each face, which falls to 31% a plane, so its field is the one that the middle would have without the faces' distortions. A cubic electrode on a perovskite starts from one registry in both polarities, and otherwise each polarity has its own lowest interfaces. A change in their bonding can outweigh the imperfect screening, and reverse the sign. The barriers' changes on switching also miss our mark. Eight are a mean of 0.7 eV (130%) from measured ones, which is worse than guessing no change. SrRuO₃'s screening length on BaTiO₃ is 2.1 and 3.4 times two measured ones. An electrode twice as thick moved two stacks' changes by 0.05 eV (14 and 10%). Faces of nearly the same energy can have very different barriers, and the search can miss a lower one. Between HfO₂, Hf₀.₅Zr₀.₅O₂ and ZrO₂ on one electrode, beyond the usual shift between those films, 30% of the barriers differed by over 0.25 eV (14% of their mean), and the worst by 2.5 eV, which can reverse the change on switching. So such a difference may come from the face that was found, and not from the film or electrode."], "members": [{"member": "(001), 8 cation planes thick", "note": "Its cell has 27 Å², with an electrode strained by up to 5%. It has doubts on a distorted electrode.", "r²SCAN+rVV10": 2.32, "PBEsol": 2.32, "LDA": 2.28, "RPBE": 2.34, "TASK": 2.43}, {"member": "(111), 6 cation planes thick", "note": "Its cell has 46 Å², with an electrode strained by up to 3%.", "r²SCAN+rVV10": -0.58, "PBEsol": -0.54, "LDA": -0.57, "RPBE": -0.49, "TASK": -0.69}], "agreement": {"margin": 0.3, "all methods": {"on_each_member's_sign": {"agree": 2, "disagree": 0}, "on_each_pair's_order": {"agree": 1, "disagree": 0}}, "PBEsol against r²SCAN+rVV10": {"on_each_member's_sign": {"agree": 2, "disagree": 0}, "on_each_pair's_order": {"agree": 1, "disagree": 0}, "mean_difference": 0.02, "mean_absolute_difference_as_percent_of_the_mean_size": 1.4, "mean_absolute_difference_in_changes_between_members_as_percent_of_their_mean_size": 1.4}, "LDA against r²SCAN+rVV10": {"on_each_member's_sign": {"agree": 2, "disagree": 0}, "on_each_pair's_order": {"agree": 1, "disagree": 0}, "mean_difference": -0.015, "mean_absolute_difference_as_percent_of_the_mean_size": 1.7, "mean_absolute_difference_in_changes_between_members_as_percent_of_their_mean_size": 1.7}, "RPBE against r²SCAN+rVV10": {"on_each_member's_sign": {"agree": 2, "disagree": 0}, "on_each_pair's_order": {"agree": 1, "disagree": 0}, "mean_difference": 0.055, "mean_absolute_difference_as_percent_of_the_mean_size": 3.8, "mean_absolute_difference_in_changes_between_members_as_percent_of_their_mean_size": 2.4}, "TASK against r²SCAN+rVV10": {"on_each_member's_sign": {"agree": 2, "disagree": 0}, "on_each_pair's_order": {"agree": 1, "disagree": 0}, "mean_difference": 0.0, "mean_absolute_difference_as_percent_of_the_mean_size": 7.6, "mean_absolute_difference_in_changes_between_members_as_percent_of_their_mean_size": 7.6}}}]}